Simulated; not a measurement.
{"formula": "MgZn2Al3", "space_group": "Immm", "property": "Bader charges", "method": {"name": "r²SCAN, with Bader's analysis of the density", "program": "our DFT code", "known_error": "In our tests on over 100 crystals, our DFT code's and VASP's mean charges of an element differed by 0.01 e in the median, and by about 0.3 e at most, in perchlorates, where our DFT code's match a calculation with all the electrons."}, "notes": ["Sites are numbered by element in the order of the structure's list, and are given only where an element's atoms differ by 0.05 e or more.", "A Bader charge is not an oxidation state: in a salt it's usually smaller, and in an alloy it also counts how the atoms share the space.", "Our own script averages the atoms' charges, and gives any maximum of the density on a bond between two like atoms of a non-metal or metalloid to those atoms.", "Electrons between the atoms, as in an electride, count as an atom's unless the density has a maximum there."], "values": {"mean_charges_e": {"Mg": 1.59, "Zn": -1.56, "Al": 0.51}, "charges_of_unlike_sites_e": {"Zn1": -2.1, "Zn2": -1.02, "Al1": 0.78, "Al2": 0.37}, "mean_basin_volumes_Å3": {"Mg": 6.3, "Zn": 24.4, "Al": 16.0}}, "structure": {"cell": {"a": 4.076, "b": 8.168, "c": 12.36}, "sites": [["Mg", "4i", 0, 0, 0.371], ["Zn", "4g", 0, 0.3512, 0], ["Zn", "4j", 0.5, 0, 0.1943], ["Al", "4h", 0, 0.3356, 0.5], ["Al", "8l", 0, 0.2139, 0.1798]], "relaxed_in": "r²SCAN", "starting_structure": "a calculated one from the Alexandria database"}, "ground_state": {"method": "r²SCAN", "program": "our DFT code", "energy_above_hull_meV_per_atom": 78, "magnetic_order": "none"}, "run_times": {"this_property": ["Our DFT code, r²SCAN single point with Bader charges (12 atoms, 432 k-points): 38 s on 4 vCPUs (AMD EPYC)."]}}